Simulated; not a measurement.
{"formula": "LaRu2", "space_group": "Fd-3m", "property": "vacancy", "of": {"defect": "La vacancy", "charge": 0}, "method": {"name": "r²SCAN supercell, relaxed in a fixed cell", "program": "dft", "known_error": "In 25 pure metals the vacancy's energy was 0.3 eV from the measured one on average and up to 1.1 eV off; no alloy or metallic compound was checked, and of magnetic compounds only two oxides, whose O vacancies were 0.3 and 0.9 eV too high."}, "notes": ["The remaining notes are on the crystal's structure and ground state.", "A real form can lie above another if it is made at high pressure or temperature. DFT can also misrank two forms, as r²SCAN puts rutile above anatase, and hcp Co above bcc."], "caution": "Some of these results are doubtful; see the notes after them.", "structure": {"origin_choice": 2, "cell": {"a": 7.69}, "sites": [["La", "8a", 0.125, 0.125, 0.125], ["Ru", "16d", 0.5, 0.5, 0.5]], "relaxed_in": "r²SCAN", "starting_structure": "a measured one from the Crystallography Open Database"}, "values": {"formation_energy_with_its_atom_put_in_its_element_eV": null, "element_as": null, "change_of_net_moment_muB": null}, "ground_state": {"method": "r²SCAN", "program": "dft", "energy_above_hull_meV_per_atom": 62, "magnetic_order": "antiferromagnetic", "kind_of_order_is_decided_in_this_method": false}, "notes_on_the_results": {"notes": ["Those differ slightly, which adds to the error of any difference between the runs, and can by itself fail a check.", "Its energy isn't settled. It changes the moments of atoms over 5.1 Å away by up to 0.5 μB, so the supercell has left the crystal's magnetic state. In a supercell of 48 atoms that repeats every 10.7 Å, the calculation gave 2.86 eV for the vacancy, against double hcp La (space group P6_3/mmc). The vacancy is set against the supercell relaxed without it, which lies 0.10 eV under the undistorted crystal. The cell's net moment changed by 10.27 μB. A lone vacancy's energy in this crystal may be very different, so nothing here counts as a value. A learned potential (PET-OMat) gave DFT its first guess.", "The remaining notes are on the crystal's structure and ground state.", "Another structure of this formula, one built by analogy with a form of LaOs₂, in space group P6_3/mmc, lies 25 meV per atom below the crystal.", "The magnetic order is undecided, since the lowest states are too close to rank with confidence. DFT often gives a metal weak moments that the real one lacks, so this one's may not be real.", "In its magnetic order, a distortion strains the crystal by up to 2.2%, which is averaged out in the structure that is given.", "The ground state leaves out spin–orbit coupling, which is strong on Ru, and can change or remove the moments, and with them the order and any gap."]}, "run_times": {"this_property": ["The learned potential PET-OMat, relaxations of a supercell with a vacancy (47 atoms, 1 defect position): 38 s on 16 vCPUs (Intel Xeon).", "r²SCAN relaxation in a fixed cell, with its SCF unconverged, 3 runs (16 k-points, spin-polarised): from 16 min (48 atoms) to 19 min (47 atoms) on 16 vCPUs, summing to 54 min.", "r²SCAN relaxation in a fixed cell, 3 runs (16 k-points, spin-polarised): from 69 min (48 atoms, 8 steps) to 4.3 h (47 atoms, 17 steps) on 32 vCPUs, summing to 7.6 h.", "r²SCAN relaxation in a fixed cell (47 atoms, 16 k-points, spin-polarised, 10 steps): 24 min on 16 vCPUs (Intel Xeon).", "r²SCAN single point, 3 runs (spin-polarised): from 83 s (12 atoms, 784 k-points) to 7.6 min (47 atoms, 196 k-points) on 16 vCPUs (Intel Xeon), summing to 11 min.", "r²SCAN single point (12 atoms, 64 k-points, spin-polarised): 22 s on 4 vCPUs (Intel Xeon).", "r²SCAN single point, 2 runs (196 k-points, spin-polarised): 5.7 min (48 atoms) and 5.8 min (47 atoms) on 32 vCPUs (AMD EPYC).", "r²SCAN relaxation in a fixed cell (47 atoms, 16 k-points, spin-polarised, 14 steps): 2.0 min on 16 vCPUs (AMD EPYC).", "Together these used 272 vCPU-hours.", "Its runs, timed or not, include those on the perfect crystal, but not any shared ones behind its element's energy."]}}